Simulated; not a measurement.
{"formula": "CrMnGa", "space_group": "I4mm", "property": "plasma frequency and Fermi velocity", "method": {"name": "r²SCAN", "program": "The DFT code and BoltzTraP2 26.3.1", "known_error": "In our tests on 28 metals, its plasma frequencies missed the measured ones by 13% in the median and were mostly too high, most of all in the magnets Fe and FeSn, at 1.7 and 2.6 times the measured."}, "notes": ["BoltzTraP2 interpolated the bands from 216 irreducible k-points. The sums over the Fermi surface are at 300 K, without spin–orbit coupling. The plasma frequency is Drude's, unscreened. All electrons are taken to have one mean free path λ, which isn't calculated. Correlations that make electrons heavier are left out.", "These are the figures of the magnetic order that is given, and can change much with that order.", "The remaining notes are on the crystal's structure and ground state.", "r²SCAN puts the magnetic metals Cr, Fe and Co too low in energy beside many of their compounds, so one that has been made can seem unstable, most of all where that element is among its competing phases.", "r²SCAN can give a metal moments that are too large, or that the real one lacks, and can choose the wrong order.", "r²SCAN's large moments on Cr or Mn made several metals' volumes over 5% too large in our tests."], "structure": {"cell": {"a": 3.14, "c": 8.69}, "sites": [["Cr", "2a", 0, 0, 0], ["Mn", "2a", 0, 0, 0.3407], ["Ga", "2a", 0, 0, 0.6731]], "relaxed_in": "r²SCAN", "starting_structure": "a calculated one from the Alexandria database"}, "values": {"plasma_frequency_eV": 3.59, "rms_fermi_velocity_1e5_m_per_s": 3.56, "resistivity_times_mean_free_path_1e-16_ohm_m2": 14.6, "lowest_plasma_frequency_eV": 2.38, "highest_plasma_frequency_eV": 4.07, "resistivity_times_mean_free_path_along_best_axis_1e-16_ohm_m2": 11.6, "resistivity_times_mean_free_path_along_worst_axis_1e-16_ohm_m2": 29.7}, "ground_state": {"method": "r²SCAN", "program": "dft", "energy_above_hull_meV_per_atom": 45, "magnetic_order": "antiferromagnetic"}, "notes_on_the_results": {"notes": ["The plasma frequency is 4.07 eV in the ab plane and 2.38 along c, with a root mean square of 3.59. On their own k-mesh, these sums have 0.56 states per eV and atom at the Fermi level.", "The resistivity times λ is 11.6 × 10⁻¹⁶ Ω m² in the ab plane and 29.7 along c, with a harmonic mean of 14.6."]}, "run_times": {"this_property": ["r²SCAN single point with band energies (6 atoms, 968 k-points, bands at 98 k-points, spin-polarised): 27 s on 4 vCPUs (AMD EPYC).", "r²SCAN single point with band energies, 2 runs (6 atoms, 968 k-points, spin-polarised): 12 s (bands at 216 k-points) and 19 s (bands at 320 k-points) on 16 vCPUs (AMD EPYC).", "BoltzTraP2, band interpolation and Boltzmann transport, 2 runs (6 atoms, 10 bands): 6 s (98 irreducible k-points) and 6 s (216 irreducible k-points) on 4 vCPUs (AMD EPYC).", "Together these used 11 vCPU-minutes."]}}